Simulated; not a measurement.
{"formula": "Cu3Ga3Te4Se2", "space_group": "C2", "property": "point defect", "of": {"defect": "Ga on Cu's site", "site": ["Cu", "4c", 0.0363, 0, 0.2854]}, "method": {"name": "r²SCAN+rVV10 supercell at one k-point, searched from several starting structures in PBEsol, corrected for its size, and set against HSE06's band edges", "program": "VASP 6.6.1, with our DFT code for the band edges and the permittivity, and pydefect 0.10.1 for the correction", "known_error": "This sort of defect wasn't checked systematically, but donors' levels deeper than 0.1 eV were 0.4 eV from measured ones on average, and anion vacancies' 0.6 eV; formation energies were 0.5 eV off for Schottky and Frenkel pairs, nearly all in halides, and a like calculation of neutral oxygen vacancies was 0.8 eV off."}, "notes": ["Charges from +2 to 0 were calculated, in a supercell of 96 atoms whose images lie 11.7 Å apart. There, at one mean-value k-point, away from Γ, VASP relaxed 14 defect structures with PBEsol, and then, with r²SCAN+rVV10, the best at each charge that the defect held. A relaxation stops, often at its first step in the second functional, once it is predicted to gain under 4 meV more in the first or 8 meV in the second, and that gain is counted. One that runs out of steps may have up to 50 meV left. The size correction (after Kumagai and Oba) uses a static permittivity of 12.6 to 13.5 by axis. Of three sites it is on the one that is lowest at a charge of +2, by 0.03 and 0.04 eV in PBEsol. Its other charges were started only there, and on another site its levels may differ.", "Only the nearest neighbours are listed, so longer bonds may be left out.", "The remaining notes are on the crystal's structure and ground state.", "r²SCAN+rVV10 puts Cu's and Ag's filled d levels too high, so such a compound's gap is typically 0.6 to 1.1 eV too narrow, and can close.", "With spin–orbit coupling a gap in r²SCAN+rVV10 is usually too narrow, so it needn't be nearer the real one than the gap without."], "caution": "Some of these results are doubtful; see the notes after them.", "values": {"host_band_gap_eV": 1.31, "stable_charges": [2, 0], "further_charges_may_be_stable": true, "transition_levels": [{"charges": "+2/0", "above_valence_band_eV": 0.72, "below_conduction_band_eV": 0.59}], "formation_energy_with_fermi_level_at_valence_band_top_eV": {"+2": 0.09, "+1": 0.84, "0": 1.53}, "formation_energy_with_fermi_level_in_mid_gap_eV": 1.4, "growth_for_these_energies": {"favours_the_defect": "most", "chemical_potentials_from_elements_at_0_K_eV": {"Ga": -0.47, "Cu": 0.0}, "in_equilibrium_with": ["the phases into which the crystal would decompose, in its place", "solid CuGaSe₂ from the Materials Project", "solid GaSe from the Materials Project"]}, "opposite_growth": {"chemical_potentials_from_elements_at_0_K_eV": {"Ga": -1.02, "Cu": -0.06}, "in_equilibrium_with": ["the phases into which the crystal would decompose, in its place", "solid CuGaTe₂ from the Materials Project", "solid Cu₂GaTe₃ from Alexandria"], "adds_to_formation_energy_eV": 0.5}, "capture_of_a_carrier": {"charge_before": 0, "captures": "hole", "zero_phonon_line_eV": 0.69, "relaxation_energy_eV": 0.38, "mean_phonon_energy_meV": 7, "huang_rhys_factor": 56.0, "classical_barrier_to_nonradiative_capture_eV": 0.06, "emission_peak_if_radiative_eV": null, "emission_width_at_300_K_eV": null}}, "structure": {"cell": {"a": 35.382, "b": 5.875, "c": 5.86, "beta": 99.27}, "sites": [["Cu", "4c", 0.0363, 0, 0.2854], ["Cu", "4c", 0.1253, 0.5145, 0.3844], ["Cu", "4c", 0.2057, 0.5201, 0.9399], ["Ga", "4c", 0.0385, 0.498, 0.7887], ["Ga", "4c", 0.1246, 0.9961, 0.865], ["Ga", "4c", 0.2066, 0.9907, 0.4686], ["Te", "4c", 0.0812, 0.2501, 0.5629], ["Te", "4c", 0.0811, 0.7529, 0.0913], ["Te", "4c", 0.1663, 0.2633, 0.1652], ["Te", "4c", 0.2499, 0.2538, 0.7637], ["Se", "2a", 0, 0.2501, 0], ["Se", "2b", 0, 0.7478, 0.5], ["Se", "4c", 0.1649, 0.7494, 0.6637]], "relaxed_in": "r²SCAN+rVV10", "starting_structure": "a calculated one from the Materials Project"}, "ground_state": {"method": "r²SCAN+rVV10", "program": "our DFT code", "energy_above_hull_meV_per_atom": 17, "magnetic_order": "none"}, "notes_on_the_results": {"notes": ["Aligned by the mean electrostatic potential, HSE06's valence-band top lies 0.45 eV below r²SCAN+rVV10's, and its conduction-band bottom 0.22 eV above r²SCAN+rVV10's, whose gap is 0.64 eV with the supercell's settings. These values leave out spin–orbit coupling, which narrows the ground state's gap by 0.13 eV. Unless it is said below, a deep level stays put while those edges move, so its depth changes by that edge's shift.", "The level (+2/0) takes more than one electron at once, but there the charge +1 lies 0.03 eV higher, so near that a negative U isn't shown.", "At a charge of +2, it has 2 Se at 2.48 Å and 2 Te at 2.60 Å, where Cu had 2 Se at 2.44 Å and 2 Te at 2.55 Å. At a charge of 0, it has 1 Cu at 2.61 Å, 2 Se at 2.65 to 2.74 Å, 1 Te at 2.83 Å and 2 Ga at 2.99 to 3.17 Å, where Cu had 2 Se at 2.44 Å and 2 Te at 2.55 Å (of which 1 Te is now 3.84 Å away), and lies 1.5 Å off the site.", "These energies put the crystal 17 meV per atom above its competing phases of other formulas, which is within the functional's error, so it is taken as level with them, which narrows the chemical potentials' range or fixes them.", "At a charge of 0 the defect can capture a hole from the valence-band top, which frees 0.69 eV. The atoms then move, by 13.0 amu^½ Å in mass-weighted distance, and give 0.38 eV to phonons, so the emission peaks at 0.30 eV. By the forces that set off that motion, the phonons' mean energy is 7 meV, and so the Huang–Rhys factor is 56. That makes the band 0.12 eV wide at half its height in the cold, and 0.33 eV at 300 K. The two states' parabolas cross 0.06 eV up, which is the classical barrier to capture without light. Any error in HSE06's gap passes into these energies. This capture is at the level (+1/0), 0.69 eV above the valence-band top and 0.62 eV below the conduction-band bottom. That isn't among the levels above, since the state at a charge of +1 misses being stable by 0.03 eV where it comes nearest. In that state, with one unpaired electron and 45% of the atoms' spin on one Ga and one Se, it has 2 Se at 2.59 to 2.62 Å and 2 Te at 2.74 Å, where Cu had 2 Se at 2.44 Å and 2 Te at 2.55 Å. Stiff modes rule the phonons' mean energy, so the Huang–Rhys factor is a lower bound. By these energies so much of what the capture frees goes to phonons that it would hardly give light, so its peak and width are only for information. In our tests in GaN, this method's emission peaks were 0.15 to 0.9 eV too low.", "No run was made at a negative charge, since the search stops where PBEsol shows no level of the defect's own for more electrons, so such a state isn't ruled out. Not every starting structure settled in the search for a distortion that traps an electron at a charge of +2, so a lower state at a charge of +1 may have been missed.", "These further numbers aren't settled. At a charge of +1 the search for a trapped electron found one that is bound by 0.43 eV, but its level reached the gap's other edge, where this method can't follow it. The distortion that traps the electron costs 0.41 eV, so that its light would peak at 0.47 eV.", "The remaining notes are on the crystal's structure and ground state.", "The ground state's band edges weren't searched for again with spin–orbit coupling, so its gap with that may be too wide."]}, "run_times": {"this_property": ["Our DFT code, r²SCAN single point (24 atoms, 20 k-points): 29 s on 4 vCPUs (AMD EPYC 9R45).", "Our DFT code, r²SCAN single point (24 atoms, 80 k-points): 26 s on 16 vCPUs (AMD EPYC).", "Our DFT code, r²SCAN single point with band energies, 3 runs (24 atoms): from 54 s (35 k-points, bands at 4 k-points) to 5.1 min (42 k-points, bands at 62 k-points) on 4 vCPUs (Intel Xeon), summing to 7.1 min.", "Our DFT code, HSE06 single point with band energies (24 atoms, 25 k-points, bands at 1 k-point): 7.7 min on 32 vCPUs (Intel Xeon).", "Our DFT code, r²SCAN DFPT Γ-point phonons, permittivity and Born charges with their ground state (24 atoms, 80 k-points, further k-points of its own for the field's response): 12 min on 16 vCPUs (AMD EPYC).", "pydefect, finite-size charge corrections, 19 runs: 2 to 4 s each on 4 vCPUs, summing to 54 s.", "Its runs, timed or not, include those on the perfect crystal, and any on an element, but not those behind its hull of competing phases."]}}